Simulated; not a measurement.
{"formula": "Ca2FeNi3As4", "space_group": "P-4m2", "property": "magnetocrystalline anisotropy and orbital moments", "method": {"name": "r²SCAN with spin–orbit coupling, in the projected form, by second variation, summed by tetrahedra", "program": "dft", "known_error": "On 20 ferromagnetic metals in our tests, given their measured structures and orders, it had the measured easy direction for 16 and the anisotropy constant within a factor of two for 10, but another order can reverse its sign. r²SCAN has no unique form for spins that can tilt. On 60 random magnets with small cells, in the DFT code but with smearing, older PAW data and coarser k-meshes, the spin–orbit part in its multicollinear form, which we trust less, differed from the projected form's by a median of 21%, and had the other sign for 6. In the projected form, second variation came within 10% of self-consistent runs for 56 of the 58 of those that had both."}, "notes": ["In the calculated order, spins are opposed in all of the Fe–Fe pairs at 4.11 Å and in none at 5.82 Å. The real crystal's pattern can be another.", "The anisotropy is for 0 K, and includes the dipolar energy. We haven't tested the orbital moments against measurements.", "The remaining notes are on the crystal's structure and ground state.", "r²SCAN puts the magnetic metals Cr, Fe and Co too low in energy beside many of their compounds, so one that has been made can seem unstable, most of all where that element is among its competing phases.", "r²SCAN can give a metal moments that are too large, or that the real one lacks, and can choose the wrong order."], "structure": {"cell": {"a": 4.113, "c": 9.74}, "sites": [["Ca", "2g", 0, 0.5, 0.2554], ["Fe", "1a", 0, 0, 0], ["Ni", "1b", 0.5, 0.5, 0], ["Ni", "2g", 0, 0.5, 0.6199], ["As", "1c", 0.5, 0.5, 0.5], ["As", "1d", 0, 0, 0.5], ["As", "2g", 0, 0.5, 0.8643]], "relaxed_in": "r²SCAN", "starting_structure": "a calculated one from the Alexandria database"}, "values": {"anisotropy_constant_MJ_per_m3": -0.51, "anisotropy_energy_meV_per_magnetic_atom": -0.53, "easy_plane_at_right_angles_to": "c", "direction_is_clear_of_the_k_point_error": true, "orbital_moments_μB": {"spins along c": {"Fe": 0.053}, "spins along a": {"Fe": 0.076}}}, "ground_state": {"method": "r²SCAN", "program": "dft", "energy_above_hull_meV_per_atom": 11, "magnetic_order": "antiferromagnetic"}, "notes_on_the_results": {"notes": ["Spin–orbit coupling is added to the collinear state by second variation. In r²SCAN the spin moments within atomic spheres are Fe ±2.89 μB.", "The spins lie in the plane at right angles to c. Along c they cost 0.53 meV per magnetic atom more, so K = −0.51 MJ/m³, to within about 0.02 from the k-points and how they are summed.", "In meV per magnetic atom, the energy along a less that along c is made of −0.53 from spin–orbit coupling in second variation with smearing, −0.01 from removing the smearing and +0.01 from the dipolar fields between the atoms (without a sample's shape). Half the change in each element's spin–orbit energy is Ca +0.00, Fe −0.44, Ni −0.24, As +0.14. That splits what two elements cause together equally between them, and would add up to the first part if second order were exact.", "Orbital moments are means over a site's atoms, projected on orthogonalised (Löwdin) atomic orbitals, in second variation, and positive where parallel to the atom's spin.", "The dipolar part is summed over the spin density of the run without spin–orbit coupling. It leaves out each atom's field on itself, taking an atom to be all the points that lie nearest to it.", "In its projected form, r²SCAN sees the spin density only along the direction that is being tested, so a tilt of the spins away from that direction has no exchange field.", "The finest k-mesh has 1,176 points. The directions' energies are summed on it by tetrahedra, which have no smearing but converge more slowly with the k-mesh. The density, the spin and orbital moments and the elements' shares have a Gaussian smearing of 0.1 eV. The PAW data and the cutoff, of 561 eV, are the defaults of the DFT code."]}, "run_times": {"this_property": ["r²SCAN single point (20 atoms, 147 k-points, spin-polarised): 2.7 min on 8 vCPUs (Intel Xeon).", "NumPy and SciPy, dipolar sum over the spin density: 26 s on 8 vCPUs (Intel Xeon).", "r²SCAN single point with force-theorem magnetic anisotropy, continued from the converged state (20 atoms, 147 k-points, 1,176-point k-mesh for the non-self-consistent bands, spin-polarised): 18 min on 8 vCPUs (Intel Xeon).", "Together these used 2.8 vCPU-hours."]}}